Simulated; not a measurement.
{"formula": "Pd3AuBi", "space_group": "P2_1/m", "property": "plasma frequency and Fermi velocity", "method": {"name": "r²SCAN", "program": "The DFT code and BoltzTraP2 26.3.1", "known_error": "In our tests on 28 metals, its plasma frequencies missed the measured ones by 13% in the median and were mostly too high, most of all in the magnets Fe and FeSn, at 1.7 and 2.6 times the measured."}, "notes": ["BoltzTraP2 interpolated the bands from 885 irreducible k-points. The sums over the Fermi surface are at 300 K, without spin–orbit coupling. The plasma frequency is Drude's, unscreened. All electrons are taken to have one mean free path λ, which isn't calculated. Correlations that make electrons heavier are left out."], "values": {"plasma_frequency_eV": 4.48, "rms_fermi_velocity_1e5_m_per_s": 5.58, "resistivity_times_mean_free_path_1e-16_ohm_m2": 14.4, "lowest_plasma_frequency_eV": 3.96, "highest_plasma_frequency_eV": 5.16, "resistivity_times_mean_free_path_along_best_axis_1e-16_ohm_m2": 11.4, "resistivity_times_mean_free_path_along_worst_axis_1e-16_ohm_m2": 16.8}, "structure": {"cell": {"a": 5.166, "b": 4.661, "c": 7.63, "beta": 108.67}, "sites": [["Pd", "2e", 0.038, 0.25, 0.3971], ["Pd", "2e", 0.4302, 0.25, 0.2024], ["Pd", "2e", 0.8366, 0.25, 0.9954], ["Au", "2e", 0.6357, 0.25, 0.5881], ["Bi", "2e", 0.2313, 0.25, 0.804]], "relaxed_in": "r²SCAN", "starting_structure": "a calculated one from the Alexandria database"}, "ground_state": {"method": "r²SCAN", "program": "dft", "energy_above_hull_meV_per_atom": 23, "magnetic_order": "none"}, "notes_on_the_results": {"notes": ["The plasma frequency is 5.16 eV along b, 4.24 at 14° from a and 3.96 at 14° from the normal to the ab plane, with a root mean square of 4.48. On their own k-mesh, these sums have 0.43 states per eV and atom at the Fermi level.", "The resistivity times λ is 11.4 × 10⁻¹⁶ Ω m² along b, 16.3 at 17° from [10−1] and 16.8 at 5° from [101], with a harmonic mean of 14.4.", "The remaining notes are on the crystal's structure and ground state.", "The crystal's relaxation began in space group P-1 with 10 atoms in the primitive cell, and ended within 0.03 Å of the higher symmetry of space group P2_1/m."]}, "run_times": {"this_property": ["r²SCAN single point with band energies, 5 runs (10 atoms, 280 k-points): from 14 s (bands at 123 k-points) to 30 s (bands at 885 k-points) on 16 vCPUs (AMD EPYC), summing to 1.9 min.", "BoltzTraP2, band interpolation and Boltzmann transport, 3 runs (10 atoms, 6 bands): from 8 s (123 irreducible k-points) to 11 s (885 irreducible k-points) on 4 vCPUs (AMD EPYC), summing to 28 s.", "Together these used 33 vCPU-minutes."]}}